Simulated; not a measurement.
{"formula": "K2SrSn4", "space_group": "C2/c", "property": "relaxed structure and formation energy", "method": {"name": "r²SCAN", "program": "dft", "known_error": "On alloys and other crystals with few anions or none in our tests, it missed measured formation enthalpies by 0.05 eV per atom and volumes by 1.5% on average. Its competing phases and elements may have used any of our builds. Put on one zero, their energies agreed within 0.13 meV per atom in nine of ten, but about one magnetic run in fifty ended in another state."}, "notes": ["The values with spin–orbit coupling rest on a further run, with no atom moved. All the others leave it out.", "The hull is built from a list of measured and predicted phases of these elements, in the same method. Most of those were relaxed by a learned potential and then loosely by DFT, which in a few left the potential's cell as it was.", "A label such as Sn1 counts that element's sites, in the structure's order.", "The formation energy is relative to bcc K, fcc Sr (ferromagnetic in r²SCAN, unlike the real metal; the moments lower that metal by about 8 meV per Sr atom) and grey Sn.", "Our list of phases has no other structure of this formula, so none was compared.", "r²SCAN puts grey tin, the reference for Sn, about 0.1 eV per atom too far below white tin, the metal (against the real difference in Mehl et al., arXiv:2010.07168). So a metal's formation energy can be about 0.1 eV too high for each Sn atom, as our fit to measured intermetallics also finds, with a wide scatter. That changes its energy above the hull only where elemental Sn is a competing phase."], "caution": "Some of these results are doubtful; see the notes after them.", "structure": {"cell": {"a": 20.677, "b": 6.868, "c": 6.79, "beta": 96.24}, "sites": [["K", "8f", 0.1995, 0.0567, 0.1657], ["Sr", "4e", 0, 0.268, 0.25], ["Sn", "8f", 0.0707, 0.2239, 0.782], ["Sn", "8f", 0.1428, 0.4751, 0.527]], "relaxed_in": "r²SCAN", "before_relaxation": {"source": "a guess, made by putting other elements into another crystal's structure, and relaxing or resizing it with learned potentials", "space_group": "C2/c", "cell": {"a": 20.343, "b": 7.068, "c": 6.708, "beta": 94.24}, "sites": [["K", "8f", 0.1987, 0.0823, 0.1929], ["Sr", "4e", 0, 0.2777, 0.25], ["Sn", "8f", 0.0713, 0.2265, 0.7735], ["Sn", "8f", 0.1422, 0.476, 0.5128]]}}, "values": {"formation_energy_eV_per_atom": -0.425, "energy_above_hull_meV_per_atom": 55, "cohesive_energy_eV_per_atom": 2.79, "band_gap_eV": 0.0, "states_at_fermi_level_per_eV_per_atom": 0.12, "unenhanced_sommerfeld_coefficient_mJ_per_K2_per_mol_of_atoms": 0.28, "density_g_per_cm3": 4.44, "volume_Å3_per_atom": 34.23, "magnetic_order": "none", "formation_energy_with_spin_orbit_eV_per_atom": -0.426, "band_gap_with_spin_orbit_eV": 0.0, "states_at_fermi_level_with_spin_orbit_per_eV_per_atom": 0.12, "dimensions_of_bonding": 3, "is_polar": false, "nearest_neighbours_Å": {"Sn–Sn": 2.91, "K–Sn": 3.45, "Sr–Sn": 3.62}, "neighbours": {"K": "7 Sn at 3.45 to 4.03 Å and 5 K (2 at 3.48, 2 at 4.12 and 1 at 4.18 Å)", "Sr": "12 Sn at 3.62 to 3.89 Å", "Sn1": "3 Sn (1 at 2.91, 1 at 2.95 and 1 at 2.96 Å), 2 K at 3.45 and 3.70 Å and 4 Sr at 3.65 to 3.78 Å", "Sn2": "4 Sn (1 at 2.95, 1 at 2.96 and 2 at 3.41 Å, the nearest two 119° apart), 5 K at 3.52 to 4.03 Å and 2 Sr at 3.62 and 3.89 Å"}, "lowest_mixture_of_other_formulas": [{"formula": "K10SrSn12", "space_group": "I-43m", "share_of_atoms": 0.657, "formation_energy_eV_per_atom": -0.416, "structure_is_by_analogy": true}, {"formula": "SrSn2", "space_group": "P6_3mc", "share_of_atoms": 0.343, "formation_energy_eV_per_atom": -0.604, "structure_is_by_analogy": true}], "energy_above_that_mixture_meV_per_atom": 55}, "notes_on_the_results": {"notes": ["DFT reaches this structure both by itself and after a learned potential has taken the relaxation's first steps. No distortion of lower symmetry was looked for, except any that an order of spins or orbitals brings, so the crystal may be unstable against one.", "The states at the Fermi level are averaged over about 0.1 eV. Its bands overlap so little that this average may be what gives it most of them, so they and the Sommerfeld coefficient are only rough.", "No moments survive from a start with parallel spins.", "It has no gap, as the valence and conduction bands overlap, by at least 0.09 eV.", "With spin–orbit coupling it has no gap, as the valence and conduction bands overlap by at least 0.08 eV. Without it there is none, as they overlap by at least 0.09 eV. The two overlaps come from different k-points, so a change in them needn't all be the coupling's.", "Its bands, in r²SCAN, touch or overlap only slightly, and that functional can close a real gap."]}, "run_times": {"relaxation_and_ground_state": ["The learned potential PET-MAD, first guess at the structure, which DFT may not use (14 atoms): 13 s on 4 vCPUs (AMD EPYC).", "r²SCAN single point, 3 runs (14 atoms): from 24 s (25 k-points, spin-polarised) to 42 s (75 k-points, light settings) on 4 vCPUs (Intel Xeon), summing to 90 s.", "r²SCAN single point, 2 runs (14 atoms): 15 s (75 k-points, spin-polarised, light settings) and 24 s (192 k-points) on 16 vCPUs (Intel Xeon).", "r²SCAN relaxation, 3 runs (14 atoms): from 20 s (36 k-points, 5 steps) to 29 s (100 k-points, 4 steps) on 16 vCPUs (Intel Xeon), summing to 70 s.", "r²SCAN single point with band energies, 3 runs (14 atoms, 96 k-points): from 22 s (bands at 45 k-points) to 32 s (bands at 157 k-points) on 16 vCPUs (Intel Xeon), summing to 76 s.", "r²SCAN single point with density of states (14 atoms, 50 k-points, 400-point k-mesh for the density of states): 21 s on 16 vCPUs (Intel Xeon).", "r²SCAN+SOC single point with density of states (14 atoms, 50 k-points, 400-point k-mesh for the density of states): 9.2 min on 16 vCPUs (Intel Xeon).", "r²SCAN+SOC single point with band energies (14 atoms, 50 k-points, bands at 12 k-points): 46 s on 16 vCPUs (Intel Xeon).", "Together these used 3.7 vCPU-hours."]}}